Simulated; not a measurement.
{"formula": "NaLi2YBi2", "space_group": "P-3m1", "property": "spin–orbit splittings at the band edges", "method": {"name": "r²SCAN with spin–orbit coupling", "program": "dft", "known_error": "In our tests on 11 semiconductors with no atom heavier than tellurium, r²SCAN's split-off energies were typically 5% under the measured ones (in Carrier and Wei, arXiv:cond-mat/0403409), while its gaps are usually too narrow, and its spin splittings have had only one test against measurement (Sakano et al., arXiv:1205.3005)."}, "notes": ["The bands, and so the gap, were made self-consistent with spin–orbit coupling, with no atom moved.", "The remaining notes are on the crystal's structure and ground state.", "Without spin–orbit coupling, the gap in r²SCAN of a compound of Pb, Bi or Po can be far wider than the real one, as it is in PbTe and Bi₂Te₃.", "With spin–orbit coupling a gap in r²SCAN is usually too narrow, so it needn't be nearer the real one than the gap without."], "values": {"r²SCAN_gap_without_the_coupling_eV": 0.12, "r²SCAN_gap_with_the_coupling_eV": 0.0}, "structure": {"cell": {"a": 4.717, "c": 7.534}, "sites": [["Na", "1a", 0, 0, 0], ["Li", "2d", "1/3", "2/3", 0.1667], ["Y", "1b", 0, 0, 0.5], ["Bi", "2d", "1/3", "2/3", 0.7387]], "relaxed_in": "r²SCAN", "starting_structure": "a calculated one, made by putting other elements into a structure from the Materials Project or the Crystallography Open Database and relaxing it with the learned potential PET-OMat"}, "ground_state": {"method": "r²SCAN", "program": "dft", "energy_above_hull_meV_per_atom": 0, "magnetic_order": "none"}, "notes_on_the_results": {"notes": ["With the coupling any gap is under 0.05 eV in this functional, so there are no band edges to tell of.", "The remaining notes are on the crystal's structure and ground state.", "Spin–orbit coupling takes the ground state's density of states at the Fermi level from 0.00 to 0.07 per eV per atom."]}, "run_times": {"this_property": ["r²SCAN+SOC single point with band energies (6 atoms, 144 k-points, with a search for the band edges over many further k-points): 6 s on 16 vCPUs (Intel Xeon)."]}}